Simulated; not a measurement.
{"formula": "Ag2Ni2RhO6", "space_group": "C2/m", "property": "orbital make-up of the electronic states", "method": {"name": "r²SCAN+U (U = 2.4 eV on Ni), with Löwdin's projections of the states", "program": "our DFT code", "known_error": "In our tests on eleven compounds of Cr to Ni, VASP's U, which acts on other orbitals than our DFT code's, gave the d states 1 to 9 points more of the valence edge, in one made the lowest empty state another band's, and moved the d states' centre up by up to 0.4 eV and the anion's p down by up to 0.6 in the five where those were compared, while another choice of orbitals often changes a share by 10 to 60% of itself."}, "notes": ["Our DFT code projects the states on free atoms' orbitals, made orthogonal by Löwdin's method, and our own script averages over energy, so counts and shares are approximate.", "A shell's centre is the mean energy of the middle 80% of its filled states, over all its element's atoms, and its marks are the means around their 10% and 90% points. Its count includes its share of the bonds, so a formally empty shell has one too.", "What a shell has below the lowest energy that is counted, as in the 2s bands of N, O and F, is left out, so its count can be short.", "Energies are from the Fermi level, and states are counted down to −12 eV. A shell may have gaps between its marks, so its centre is a mean and needn't be a level. Weight in a distant band can pull a mark far out, and the centre too.", "The U lowers the filled states of the shell that it acts on and raises the empty ones, so these figures depend on its size.", "Densities of states are of both spins, and are converged to about 5%, except beside narrow peaks and in dips. Those at the Fermi level are averaged over about 0.1 eV, so beside a steep edge they take in its tail.", "The rest of the states lies in shells that aren't named, such as most elements' outer s, or in no orbital, as between the atoms. Most metals' empty p shells aren't projected on, so their neighbours' counts and shares take in part of that weight.", "The remaining notes are on the crystal's structure and ground state.", "r²SCAN+U can choose the wrong magnetic order, or give one to a crystal that really has none."], "caution": "The crystal's structure or ground state is in some doubt; see the notes after the results.", "structure": {"cell": {"a": 5.167, "b": 8.783, "c": 6.252, "beta": 101.79}, "sites": [["Ag", "4g", 0, 0.1713, 0], ["Ni", "4h", 0, 0.3359, 0.5], ["Rh", "2c", 0, 0, 0.5], ["O", "4i", 0.3735, 0, 0.655], ["O", "8j", 0.1199, 0.1714, 0.3343]], "relaxed_in": "r²SCAN+U (U = 2.4 eV on Ni)", "starting_structure": "a calculated one from the Alexandria database"}, "values": {"filled_shells": {"Ag 4d": {"electrons_per_atom": 9.7, "centre_eV": -3.36, "lower_mark_eV": -5.1, "upper_mark_eV": -1.9}, "Ni 3d": {"electrons_per_atom": 8.1, "centre_eV": -3.6, "lower_mark_eV": -6.2, "upper_mark_eV": -1.6}, "Rh 4d": {"electrons_per_atom": 7.0, "centre_eV": -3.19, "lower_mark_eV": -6.7, "upper_mark_eV": -0.6}, "O 2p": {"electrons_per_atom": 4.9, "centre_eV": -4.06, "lower_mark_eV": -6.7, "upper_mark_eV": -1.2}}, "states_at_the_fermi_level_per_eV_per_atom": 0.31, "mean_states_per_eV_per_atom_in_ranges_from_the_fermi_level": {"−1.5 to 0 eV": 0.57, "−0.3 to 0 eV": 0.27, "0 to 0.3 eV": 0.32, "0 to 1.5 eV": 0.18}, "shares_at_the_fermi_level_percent": {"O 2p": 44, "Rh 4d": 27, "Ni 3d": 12, "Ag 4d": 8, "the rest": 8}, "states_at_the_fermi_level_per_eV_per_atom_of_its_element": {"Ag 4d": 0.14, "Ni 3d": 0.2, "Rh 4d": 0.92, "O 2p": 0.25}}, "ground_state": {"method": "r²SCAN+U", "program": "our DFT code", "energy_above_hull_meV_per_atom": 65, "magnetic_order": "ferrimagnetic"}, "notes_on_the_results": {"notes": ["Within 1.5 eV of the Fermi level the density of states, per eV and atom and averaged over about 0.1 eV, is highest (0.86) at −0.80 eV. Within 1.5 eV of the Fermi level it is lowest (0.000) at +1.40 eV.", "The remaining notes are on the crystal's structure and ground state.", "The electrons with a U may settle in several states, and this is the lowest that a search found in this cell.", "The crystal comes out as a metal with its U, which suits insulators: a U favours moments, and an order of charges or orbitals that would open a gap can be missed.", "The ground state leaves out spin–orbit coupling, which is strong on Rh, and can change or remove the moments, and with them the order and any gap."]}, "run_times": {"this_property": ["Our DFT code, r²SCAN+U single point with density of states (11 atoms, 384 k-points, 2,475-point k-mesh for the density of states, spin-polarised): 93 s on 16 vCPUs (AMD EPYC)."]}}